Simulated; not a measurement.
{"formula": "RbMnScSe3", "space_group": "Cmcm", "property": "electric field gradients and quadrupole couplings", "method": {"name": "r²SCAN+rVV10", "program": "dft", "known_error": "In our tests on 74 crystals, none a known magnet or with a U, 83 quadrupole couplings lay typically 10% from the measured ones, but small ones can be far off, and in four salts with nearly degenerate d orbitals Fe's Mössbauer splittings were mostly 1.6 to 3 times too large."}, "notes": ["The gradients are for atoms at rest. Vzz is the tensor's principal value of largest size. A coupling is the size of eQVzz/h, for the isotope's tabulated quadrupole moment Q (Stone, IAEA, INDC(NDS)-0833, 2021). A site's number counts its element's sites in the structure's order.", "The gradients are those of the magnetic state, whose order, uneven filling of the orbitals or slight distortion can give a site a gradient or an asymmetry that the structure's symmetry forbids. Where it makes a site's atoms differ, the largest is given. An NQR line leaves out the hyperfine field of that order, which would split it.", "The remaining notes are on the crystal's structure and ground state.", "Without a U, the gap in r²SCAN+rVV10 of a compound with moments on an open d shell can be several times too narrow.", "r²SCAN+rVV10 can choose the wrong magnetic order, or give one to a crystal that really has none."], "caution": "Some of these results are doubtful; see the notes after them.", "values": {"sites": {"Rb": {"Vzz_1e21_V_per_m2": 2.75, "asymmetry": 0.3, "isotope": "87Rb", "quadrupole_coupling_size_MHz": 8.87, "highest_NQR_line_MHz": 4.5}, "Mn": {"Vzz_1e21_V_per_m2": -2.71, "asymmetry": 0.05, "isotope": "55Mn", "quadrupole_coupling_size_MHz": 21.6, "highest_NQR_line_MHz": 6.47}, "Sc": {"Vzz_1e21_V_per_m2": 1.79, "asymmetry": 0.25, "Vzz_axis": "towards a neighbouring Se", "isotope": "45Sc", "quadrupole_coupling_size_MHz": 9.53, "highest_NQR_line_MHz": 2.03}, "Se1": {"Vzz_1e21_V_per_m2": -2.68, "asymmetry": 0.76}, "Se2": {"Vzz_1e21_V_per_m2": 2.96, "asymmetry": 0.84}}}, "structure": {"cell": {"a": 3.991, "b": 15.102, "c": 10.528}, "sites": [["Rb", "4c", 0, 0.2566, 0.25], ["Mn", "4c", 0, 0.5393, 0.25], ["Sc", "4a", 0, 0, 0], ["Se", "4c", 0, 0.9403, 0.25], ["Se", "8f", 0, 0.3797, 0.548]], "relaxed_in": "r²SCAN+rVV10", "starting_structure": "a calculated one, made by putting other elements into a structure from the Materials Project or the Crystallography Open Database and relaxing it with the learned potential PET-OMat"}, "ground_state": {"method": "r²SCAN+rVV10", "program": "dft", "energy_above_hull_meV_per_atom": 8, "magnetic_order": "antiferromagnetic"}, "notes_on_the_results": {"notes": ["Where the asymmetry is near 1, Vzz's sign and axis say little."]}, "run_times": {"this_property": ["r²SCAN+rVV10 single point with electric field gradients (24 atoms, 60 k-points, spin-polarised): 59 s on 16 vCPUs (Intel Xeon)."]}}